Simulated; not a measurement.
{"pair": "Co–Co", "atomic_numbers": [27, 27], "series": ["Short-range repulsion between Co and another atom", "Short-range repulsion between two atoms of one element"], "about": "The energy of two neutral atoms as they're pushed together, over that of the separate atoms in the same method. It sets how an ion scatters and slows in plasma etching, sputtering and implantation. Each value is that of the lowest electronic state found with the nuclei at rest. A real collision can be too fast to stay in that state, and can eject electrons, and in a solid the neighbours change the last few eV.", "method": "All-electron calculations in PySCF, spin-unrestricted, with scalar relativity (spin-free X2C), Gaussian nuclei, density fitting and no spin–orbit coupling. The basis is Dyall's uncontracted all-electron triple-zeta one, to which we added even-tempered diffuse functions, and d and f functions in its gaps. It has no counterpoise correction. Of the functionals, r²SCAN is the main one, and only ωB97M-V has a term for dispersion.", "search": "At each distance r²SCAN searched the spins and the numbers of filled σ, π, δ and φ orbitals, in the like double-zeta basis, with real orbitals and the symmetry C2v. It moved one electron at a time, tried the neighbouring distances' configurations and orbitals, and tried opposite spins on the two atoms. The other methods ranked up to twelve of its configurations within 2 eV of its lowest, in that basis. Its own lowest few and each of theirs were then run in the triple-zeta basis, where each method gives its lowest. They all start from r²SCAN's orbitals, so they can miss a state that it puts higher or lacks, as where Hartree–Fock would part the two spins further, or slide into another of the same symmetry. No solution's stability was tested, so one may be a saddle point, and too high. For each free atom, up to eight within 2 eV were run in every method. A d-block atom was also run from every high-spin filling of its s and d orbitals, and of their hybrids. Under about 100 eV, Hartree–Fock then made a like search of its own for the pair, and gives the lower of its two results. MP2 and CCSD(T) weren't run on that search's states.", "correlated_methods": "CCSD(T) is unrestricted MP2 in the triple-zeta basis, plus the difference between CCSD(T) and MP2 in the double-zeta one, without its highest empty orbitals. For the pair it's the lowest over the configurations that are lowest in r²SCAN, ωB97M-V or MP2. A run with an amplitude over 0.6 has broken down, and isn't counted, for the pair or for an atom. CCSD(T) also needs the same Hartree–Fock determinant in both bases. So under 100 eV it isn't given where a jump in the difference between their MP2 correlation energies suggests otherwise, as at about 0.2% of points. MP2 and CCSD(T) correlate the outer 34 of the 54 electrons, and are given only at distances where a gap still lies between those and the rest. In MP2 tests of four heavy pairs that freeze shallow shells, that raised the repulsion by up to 4% at 20 to 110 eV, and by up to 16% at a few eV.", "formulas": "ZBL, Kr–C and Molière aren't calculations of this pair. They're the general screened Coulomb formulas that simulators of sputtering and implantation use, with the last two on Firsov's screening length, as in SDTrimSP's manual (Mutzke et al., report IPP 2019-02).", "numerical_checks": "A sample of 89 pairs was searched again, about twice as widely. Atoms with open d shells are the hardest to search, and there is one such atom in 39 of those pairs, and two in 14. Of the sample's 1845 distances, the second search was over 0.05 eV lower at 5 (at worst by 0.08 eV, for Mg–La at 2.2 Å, or 4% of its energy of 2.11 eV), and the first at 4 (at worst by 0.12 eV, for Br–Zr at 2 Å, or 7.1% of its energy of -1.67 eV). At 24 test geometries of 12 pairs, a much finer grid, exact integrals on the same density, and dropping fewer nearly dependent functions each moved r²SCAN's repulsion by at most 0.004 eV, and at most 0.7%.", "lab_check": "This sort of pair hasn't been checked against measurements, which we have only for pairs of noble gases. Pairs of noble gases missed our check against 26 curves of 14 pairs, which were fitted to the scattering of fast beams between 1954 and 1974, and mostly come from one review (Leonas, Sov. Phys. Usp. 15, 266 (1973)). At the middles of those curves, from 0.4 to 78 eV, r²SCAN's closest approach is off by a mean 5.4% (the mark was 5%, the signed mean is +3.7% and the worst 13%), CCSD(T)'s by 5.4% and the ZBL formula's by 9.7%. In its changes between pairs, of a mean 0.61 Å, r²SCAN is off by 21% (the mark was a third), with the right sign in 219 of the 222 over 0.1 Å.", "doubts": ["CCSD(T) puts the free Co atom's configuration that is lowest in r²SCAN 0.6 eV over another. So the two methods' curves end in unlike atoms, and r²SCAN's last few eV are less sure, as are the formulas' errors against them.", "Some of these results are doubtful; see the notes after them."], "free_atoms_in_r²SCAN": {"Co": {"spin": 3, "highest_filled_level_eV": -4.22}}, "energies_eV": [{"distance_Å": 0.25, "r²SCAN": 7821.5, "LDA": 7803.5, "PBE0": 7816.9, "ωB97M-V": 7821.8, "Hartree–Fock": 7824.0, "MP2": 7823.4, "CCSD(T)": 7822.6, "ZBL": 7956.2, "Kr–C": 8008.0, "Molière": 7951.1}, {"distance_Å": 0.3, "r²SCAN": 5049.6, "LDA": 5034.4, "PBE0": 5046.6, "ωB97M-V": 5050.7, "Hartree–Fock": 5054.4, "MP2": 5052.7, "CCSD(T)": 5052.1, "ZBL": 5187.4, "Kr–C": 5274.2, "Molière": 5401.5}, {"distance_Å": 0.35, "r²SCAN": 3439.6, "LDA": 3426.6, "PBE0": 3437.4, "ωB97M-V": 3441.0, "Hartree–Fock": 3444.1, "MP2": 3443.0, "CCSD(T)": 3442.7, "ZBL": 3528.1, "Kr–C": 3615.8, "Molière": 3841.3}, {"distance_Å": 0.4, "r²SCAN": 2421.0, "LDA": 2410.5, "PBE0": 2419.5, "ωB97M-V": 2422.4, "Hartree–Fock": 2427.6, "MP2": 2423.0, "CCSD(T)": 2423.1, "ZBL": 2480.2, "Kr–C": 2555.5, "Molière": 2822.1}, {"distance_Å": 0.45, "r²SCAN": 1658.0, "LDA": 1650.0, "PBE0": 1656.4, "ωB97M-V": 1659.1, "Hartree–Fock": 1660.3, "MP2": 1659.0, "CCSD(T)": 1658.8, "ZBL": 1790.6, "Kr–C": 1850.6, "Molière": 2123.1}, {"distance_Å": 0.5, "r²SCAN": 1152.2, "LDA": 1146.0, "PBE0": 1151.4, "ωB97M-V": 1153.8, "Hartree–Fock": 1154.1, "MP2": 1153.1, "CCSD(T)": 1153.2, "ZBL": 1321.2, "Kr–C": 1367.3, "Molière": 1625.5}, {"distance_Å": 0.6, "r²SCAN": 588.5, "LDA": 584.3, "PBE0": 588.2, "ωB97M-V": 590.2, "Hartree–Fock": 590.7, "MP2": 588.7, "CCSD(T)": 589.2, "ZBL": 757.4, "Kr–C": 783.7, "Molière": 989.0}, {"distance_Å": 0.7, "r²SCAN": 322.1, "LDA": 318.5, "PBE0": 322.0, "ωB97M-V": 323.7, "Hartree–Fock": 325.9, "MP2": 321.6, "CCSD(T)": 322.7, "ZBL": 457.4, "Kr–C": 472.7, "Molière": 622.5}, {"distance_Å": 0.8, "r²SCAN": 184.9, "LDA": 181.6, "PBE0": 185.1, "ωB97M-V": 186.6, "Hartree–Fock": 190.7, "MP2": 183.8, "CCSD(T)": 185.8, "ZBL": 287.1, "Kr–C": 296.4, "Molière": 400.9}, {"distance_Å": 0.9, "r²SCAN": 108.0, "LDA": 104.7, "PBE0": 108.6, "ωB97M-V": 109.8, "Hartree–Fock": 116.1, "MP2": 105.6, "CCSD(T)": 109.1, "ZBL": 185.7, "Kr–C": 191.4, "Molière": 262.5}, {"distance_Å": 1.0, "r²SCAN": 63.42, "LDA": 60.01, "PBE0": 64.41, "ωB97M-V": 65.3, "Hartree–Fock": 73.63, "MP2": 59.37, "CCSD(T)": 64.55, "ZBL": 123.0, "Kr–C": 126.5, "Molière": 174.1}, {"distance_Å": 1.1, "r²SCAN": 36.62, "LDA": 33.16, "PBE0": 37.85, "ωB97M-V": 38.67, "Hartree–Fock": 48.12, "MP2": 32.32, "CCSD(T)": 38.01, "ZBL": 83.2, "Kr–C": 85.08, "Molière": 116.7}, {"distance_Å": 1.2, "r²SCAN": 21.01, "LDA": 17.32, "PBE0": 22.32, "ωB97M-V": 23.21, "Hartree–Fock": 33.29, "MP2": 15.79, "CCSD(T)": 22.39, "ZBL": 57.3, "Kr–C": 58.02, "Molière": 78.84}, {"distance_Å": 1.3, "r²SCAN": 11.67, "LDA": 8.076, "PBE0": 13.07, "ωB97M-V": 13.89, "Hartree–Fock": 23.46, "MP2": 5.874, "CCSD(T)": 13.0, "ZBL": 40.1, "Kr–C": 40.0, "Molière": 53.65}, {"distance_Å": 1.4, "r²SCAN": 6.051, "LDA": 2.867, "PBE0": 7.851, "ωB97M-V": 8.635, "Hartree–Fock": 16.13, "MP2": 0.367, "CCSD(T)": 7.667, "ZBL": 28.49, "Kr–C": 27.82, "Molière": 36.72}, {"distance_Å": 1.5, "r²SCAN": 2.538, "LDA": -0.469, "PBE0": 4.271, "ωB97M-V": 5.038, "Hartree–Fock": 11.4, "MP2": -2.81, "CCSD(T)": 4.022, "ZBL": 20.51, "Kr–C": 19.48, "Molière": 25.27}, {"distance_Å": 1.6, "r²SCAN": 0.479, "LDA": -2.463, "PBE0": 2.21, "ωB97M-V": 2.976, "Hartree–Fock": 8.299, "MP2": -1.114, "CCSD(T)": 1.869, "ZBL": 14.96, "Kr–C": 13.73, "Molière": 17.46}, {"distance_Å": 1.8, "r²SCAN": -1.46, "LDA": -4.035, "PBE0": 0.168, "ωB97M-V": 0.806, "Hartree–Fock": 4.821, "MP2": -2.788, "CCSD(T)": 0.037, "ZBL": 8.23, "Kr–C": 6.908, "Molière": 8.434}, {"distance_Å": 2.0, "r²SCAN": -2.026, "LDA": -4.097, "PBE0": -0.746, "ωB97M-V": -0.27, "Hartree–Fock": 3.058, "MP2": -0.975, "CCSD(T)": -0.56, "ZBL": 4.707, "Kr–C": 3.527, "Molière": 4.125}], "closest_approach": {"about": "The turning point of a head-on collision with that energy in the centre-of-mass frame, by interpolating each method's energies.", "values": [{"energy_eV": 1, "distance_Å": {"r²SCAN": 1.569, "LDA": 1.45, "PBE0": 1.697, "ωB97M-V": 1.776, "MP2": 1.385, "CCSD(T)": 1.668, "ZBL": 2.617, "Kr–C": 2.383, "Molière": 2.404}, "formulas'_errors_in_%_of_r²SCAN's_distance": {"ZBL": 66.8, "Kr–C": 51.9, "Molière": 53.3}, "of_the_methods_but_Hartree–Fock": {"spread_in_%_of_r²SCAN's_distance": 24.9, "against_ZBL": "all stop the atoms closer together"}}, {"energy_eV": 3, "distance_Å": {"r²SCAN": 1.483, "LDA": 1.397, "PBE0": 1.555, "ωB97M-V": 1.599, "MP2": 1.345, "CCSD(T)": 1.54, "ZBL": 2.17, "Kr–C": 2.049, "Molière": 2.09}, "formulas'_errors_in_%_of_r²SCAN's_distance": {"ZBL": 46.3, "Kr–C": 38.1, "Molière": 40.9}, "of_the_methods_but_Hartree–Fock": {"spread_in_%_of_r²SCAN's_distance": 17.1, "against_ZBL": "all stop the atoms closer together"}}, {"energy_eV": 10, "distance_Å": {"r²SCAN": 1.325, "LDA": 1.274, "PBE0": 1.353, "ωB97M-V": 1.37, "Hartree–Fock": 1.54, "MP2": 1.251, "CCSD(T)": 1.351, "ZBL": 1.733, "Kr–C": 1.692, "Molière": 1.753}, "formulas'_errors_in_%_of_r²SCAN's_distance": {"ZBL": 30.8, "Kr–C": 27.7, "Molière": 32.3}, "of_the_methods_but_Hartree–Fock": {"spread_in_%_of_r²SCAN's_distance": 8.9, "against_ZBL": "all stop the atoms closer together"}}, {"energy_eV": 30, "distance_Å": {"r²SCAN": 1.136, "LDA": 1.116, "PBE0": 1.144, "ωB97M-V": 1.15, "Hartree–Fock": 1.23, "MP2": 1.111, "CCSD(T)": 1.145, "ZBL": 1.385, "Kr–C": 1.379, "Molière": 1.454}, "formulas'_errors_in_%_of_r²SCAN's_distance": {"ZBL": 21.9, "Kr–C": 21.4, "Molière": 28.0}, "of_the_methods_but_Hartree–Fock": {"spread_in_%_of_r²SCAN's_distance": 3.4, "against_ZBL": "all stop the atoms closer together"}}, {"energy_eV": 100, "distance_Å": {"r²SCAN": 0.914, "LDA": 0.908, "PBE0": 0.916, "ωB97M-V": 0.918, "Hartree–Fock": 0.932, "MP2": 0.91, "CCSD(T)": 0.917, "ZBL": 1.052, "Kr–C": 1.059, "Molière": 1.139}, "formulas'_errors_in_%_of_r²SCAN's_distance": {"ZBL": 15.1, "Kr–C": 15.8, "Molière": 24.6}, "of_the_methods_but_Hartree–Fock": {"spread_in_%_of_r²SCAN's_distance": 1.0, "against_ZBL": "all stop the atoms closer together"}}, {"energy_eV": 300, "distance_Å": {"r²SCAN": 0.712, "LDA": 0.71, "PBE0": 0.712, "ωB97M-V": 0.713, "Hartree–Fock": 0.715, "MP2": 0.712, "CCSD(T)": 0.713, "ZBL": 0.79, "Kr–C": 0.797, "Molière": 0.868}, "formulas'_errors_in_%_of_r²SCAN's_distance": {"ZBL": 10.9, "Kr–C": 11.9, "Molière": 21.9}, "of_the_methods_but_Hartree–Fock": {"spread_in_%_of_r²SCAN's_distance": 0.4, "against_ZBL": "all stop the atoms closer together"}}, {"energy_eV": 1000, "distance_Å": {"r²SCAN": 0.52, "LDA": 0.519, "PBE0": 0.52, "ωB97M-V": 0.52, "Hartree–Fock": 0.52, "MP2": 0.52, "CCSD(T)": 0.52, "ZBL": 0.549, "Kr–C": 0.555, "Molière": 0.598}, "formulas'_errors_in_%_of_r²SCAN's_distance": {"ZBL": 5.5, "Kr–C": 6.7, "Molière": 14.9}, "of_the_methods_but_Hartree–Fock": {"spread_in_%_of_r²SCAN's_distance": 0.2, "against_ZBL": "all stop the atoms closer together"}}, {"energy_eV": 3000, "distance_Å": {"r²SCAN": 0.3694, "LDA": 0.3688, "PBE0": 0.3693, "ωB97M-V": 0.3694, "Hartree–Fock": 0.3696, "MP2": 0.3695, "CCSD(T)": 0.3695, "ZBL": 0.3725, "Kr–C": 0.3764, "Molière": 0.3897}, "formulas'_errors_in_%_of_r²SCAN's_distance": {"ZBL": 0.8, "Kr–C": 1.9, "Molière": 5.5}, "of_the_methods_but_Hartree–Fock": {"spread_in_%_of_r²SCAN's_distance": 0.2, "against_ZBL": "all stop the atoms closer together"}}]}, "momentum_transfer_cross_section": {"about": "The classical scattering integral of 1 − cos θ over the impact area, at that energy in the centre-of-mass frame, by our own quadrature. A calculated curve counts only where it's positive, so the pair's attraction is left out. The nuclear stopping is the energy that the moving atom loses to one at rest, integrated over the impact area, and so is that area times half its loss in a head-on collision. It's for the elements' mean masses, and leaves out electronic stopping.", "values": [{"energy_eV": 100, "area_Å²": {"r²SCAN": 3.04, "LDA": 2.99, "PBE0": 3.04, "ωB97M-V": 3.05, "MP2": 3.0, "CCSD(T)": 3.05, "ZBL": 4.12, "Kr–C": 4.16, "Molière": 4.75}, "formulas'_errors_in_%_of_r²SCAN's_area": {"ZBL": 35.7, "Kr–C": 37.1, "Molière": 56.5}, "nuclear_stopping": {"Co on Co": {"energy_in_the_laboratory_eV": 200, "eV_Å²": {"r²SCAN": 304.0, "ZBL": 412.0}}}}, {"energy_eV": 300, "area_Å²": {"r²SCAN": 1.91, "LDA": 1.9, "PBE0": 1.9, "ωB97M-V": 1.91, "MP2": 1.91, "CCSD(T)": 1.91, "ZBL": 2.4, "Kr–C": 2.44, "Molière": 2.87}, "formulas'_errors_in_%_of_r²SCAN's_area": {"ZBL": 25.6, "Kr–C": 27.9, "Molière": 50.7}, "nuclear_stopping": {"Co on Co": {"energy_in_the_laboratory_eV": 600, "eV_Å²": {"r²SCAN": 572.0, "ZBL": 719.0}}}}, {"energy_eV": 1000, "area_Å²": {"r²SCAN": 1.04, "LDA": 1.04, "PBE0": 1.04, "ωB97M-V": 1.04, "MP2": 1.05, "CCSD(T)": 1.04, "ZBL": 1.21, "Kr–C": 1.23, "Molière": 1.46}, "formulas'_errors_in_%_of_r²SCAN's_area": {"ZBL": 15.9, "Kr–C": 18.4, "Molière": 39.8}, "nuclear_stopping": {"Co on Co": {"energy_in_the_laboratory_eV": 2000, "eV_Å²": {"r²SCAN": 1040.0, "ZBL": 1210.0}}}}, {"energy_eV": 3000, "area_Å²": {"r²SCAN": 0.558, "LDA": 0.557, "PBE0": 0.558, "ωB97M-V": 0.558, "MP2": 0.559, "CCSD(T)": 0.558, "ZBL": 0.585, "Kr–C": 0.598, "Molière": 0.671}, "formulas'_errors_in_%_of_r²SCAN's_area": {"ZBL": 4.8, "Kr–C": 7.2, "Molière": 20.2}, "nuclear_stopping": {"Co on Co": {"energy_in_the_laboratory_eV": 6000, "eV_Å²": {"r²SCAN": 1670.0, "ZBL": 1750.0}}}}]}, "electronic_states": {"about": "In r²SCAN. The screening is the energy as a share of the bare nuclei's repulsion. The spin is the excess of electrons with one spin over those with the other, or 2S. Where S² is well over S(S + 1), the determinant mixes several spin states, and its spin needn't be the true ground state's. Other methods' spins are given where their lowest configuration's differs. A dipole is positive if the second atom's end is. The next configuration's energy is over the lowest's, and is given only where one that was run lies within 1 eV. It has to differ in its numbers of σ, π, δ or φ electrons, or of doubly filled orbitals.", "values": [{"distance_Å": 0.25, "screening": 0.186, "electrons": "23 σ, 24 π, 7 δ", "S²": 2.01, "highest_filled_level_eV": -6.53, "starts_tried": 22}, {"distance_Å": 0.3, "screening": 0.144, "electrons": "24 σ, 24 π, 6 δ", "spin": 4, "S²": 6.0, "highest_filled_level_eV": -4.4, "next_configuration_eV": 0.09, "starts_tried": 20}, {"distance_Å": 0.35, "screening": 0.115, "electrons": "23 σ, 24 π, 7 δ", "S²": 2.01, "highest_filled_level_eV": -2.22, "spin_in_other_methods": {"Hartree–Fock": 4}, "next_configuration_eV": 0.26, "starts_tried": 19}, {"distance_Å": 0.4, "screening": 0.0923, "electrons": "24 σ, 24 π, 6 δ", "S²": 2.01, "highest_filled_level_eV": -4.71, "starts_tried": 25}, {"distance_Å": 0.45, "screening": 0.0711, "electrons": "24 σ, 24 π, 6 δ", "highest_filled_level_eV": -5.02, "next_configuration_eV": 0.26, "starts_tried": 25}, {"distance_Å": 0.5, "screening": 0.0549, "electrons": "25 σ, 23 π, 6 δ", "S²": 2.71, "highest_filled_level_eV": -5.01, "spin_in_other_methods": {"MP2": 4, "CCSD(T)": 4}, "next_configuration_eV": 0.33, "starts_tried": 28}, {"distance_Å": 0.6, "screening": 0.0336, "electrons": "25 σ, 22 π, 7 δ", "spin": 4, "S²": 6.0, "highest_filled_level_eV": -4.86, "next_configuration_eV": 0.42, "starts_tried": 23}, {"distance_Å": 0.7, "screening": 0.0215, "electrons": "24 σ, 22 π, 8 δ", "S²": 2.02, "highest_filled_level_eV": -4.38, "next_configuration_eV": 0.47, "starts_tried": 18}, {"distance_Å": 0.8, "screening": 0.0141, "electrons": "24 σ, 22 π, 8 δ", "S²": 2.02, "highest_filled_level_eV": -4.48, "next_configuration_eV": 0.36, "starts_tried": 19}, {"distance_Å": 0.9, "screening": 0.00926, "electrons": "24 σ, 22 π, 8 δ", "S²": 2.02, "highest_filled_level_eV": -4.48, "next_configuration_eV": 0.12, "starts_tried": 14}, {"distance_Å": 1.0, "screening": 0.00604, "electrons": "25 σ, 21 π, 8 δ", "S²": 2.01, "highest_filled_level_eV": -4.52, "next_configuration_eV": 0.19, "starts_tried": 18}, {"distance_Å": 1.1, "screening": 0.00384, "electrons": "25 σ, 21 π, 8 δ", "S²": 2.02, "highest_filled_level_eV": -3.99, "spin_in_other_methods": {"MP2": 0}, "next_configuration_eV": 0.4, "starts_tried": 18}, {"distance_Å": 1.2, "screening": 0.0024, "electrons": "24 σ, 22 π, 8 δ", "S²": 2.04, "highest_filled_level_eV": -2.83, "next_configuration_eV": 0.1, "starts_tried": 35}, {"distance_Å": 1.3, "screening": 0.00144, "electrons": "24 σ, 22 π, 8 δ", "S²": 2.01, "highest_filled_level_eV": -2.97, "spin_in_other_methods": {"Hartree–Fock": 6}, "next_configuration_eV": 0.19, "starts_tried": 45}, {"distance_Å": 1.4, "screening": 0.000807, "electrons": "25 σ, 22 π, 7 δ", "spin": 4, "S²": 6.03, "highest_filled_level_eV": -3.76, "spin_in_other_methods": {"Hartree–Fock": 6}, "next_configuration_eV": 0.31, "starts_tried": 43}, {"distance_Å": 1.5, "screening": 0.000363, "electrons": "25 σ, 22 π, 7 δ", "spin": 4, "S²": 6.04, "highest_filled_level_eV": -3.4, "spin_in_other_methods": {"Hartree–Fock": 6, "MP2": 6}, "next_configuration_eV": 0.67, "starts_tried": 41}, {"distance_Å": 1.6, "screening": 7.3e-05, "electrons": "25 σ, 22 π, 7 δ", "spin": 4, "S²": 6.06, "highest_filled_level_eV": -3.18, "spin_in_other_methods": {"Hartree–Fock": 6}, "next_configuration_eV": 0.29, "starts_tried": 50}, {"distance_Å": 1.8, "screening": -0.00025, "electrons": "26 σ, 22 π, 6 δ", "spin": 6, "S²": 12.1, "highest_filled_level_eV": -4.25, "spin_in_other_methods": {"LDA": 4, "ωB97M-V": 4, "MP2": 4}, "next_configuration_eV": 0.26, "starts_tried": 43}, {"screening": -0.000386, "electrons": "26 σ, 22 π, 6 δ", "spin": 6, "S²": 12.12, "highest_filled_level_eV": -4.37, "spin_in_other_methods": {"LDA": 4, "ωB97M-V": 0, "MP2": 0}, "next_configuration_eV": 0.37, "starts_tried": 46}]}, "convergence_with_the_basis": [{"distance_Å": 0.35, "r²SCAN_eV": {"double_zeta": 3513.2, "triple_zeta": 3439.6, "quadruple_zeta": 3436.7}, "triple_over_quadruple_in_%": 0.1}, {"distance_Å": 0.7, "r²SCAN_eV": {"double_zeta": 331.0, "triple_zeta": 322.1, "quadruple_zeta": 321.1}, "triple_over_quadruple_in_%": 0.3}, {"distance_Å": 1.1, "r²SCAN_eV": {"double_zeta": 37.51, "triple_zeta": 36.62, "quadruple_zeta": 36.63}, "triple_over_quadruple_in_%": 0.0}, {"distance_Å": 1.5, "r²SCAN_eV": {"double_zeta": 2.598, "triple_zeta": 2.538, "quadruple_zeta": 2.566}, "triple_over_quadruple_in_%": -1.1}], "against_VASP": {"about": "How close VASP's PAW files can come. These are other runs than those above: r²SCAN without spin and with Fermi smearing of 0.3 eV, for the pair and its atoms, so that both codes treat spin and occupations alike. The values are free energies. VASP had its PBE-made files, a cubic box of 11 Å and the stated cutoff. Its error is against PySCF with all electrons, and includes those of its frozen cores, its overlapping spheres, its cutoff and its box, and that of PySCF's basis. The box's reached 3.5% in tests with Cs, at 3 eV. VASP's error is given as a percentage only where the all-electron repulsion is over 3 eV. A null is a run that didn't converge or finish, as VASP's may not where its spheres overlap far.", "values": [{"distance_Å": 0.9, "all_electrons_eV": 104.7, "VASP_eV": {"Co at 400 eV": 15.72, "Co_pv at 400 eV": 116.3, "Co_sv_GW at 900 eV": 152.4}, "error_in_%": {"Co at 400 eV": -85.0, "Co_pv at 400 eV": 11.2, "Co_sv_GW at 900 eV": 45.6}}, {"distance_Å": 1.0, "all_electrons_eV": 59.82, "VASP_eV": {"Co at 400 eV": 9.29, "Co_pv at 400 eV": 55.67, "Co_sv_GW at 900 eV": 78.56}, "error_in_%": {"Co at 400 eV": -84.5, "Co_pv at 400 eV": -6.9, "Co_sv_GW at 900 eV": 31.3}}, {"distance_Å": 1.1, "all_electrons_eV": 33.21, "VASP_eV": {"Co at 400 eV": 6.699, "Co_pv at 400 eV": 27.28, "Co_sv_GW at 900 eV": 40.63}, "error_in_%": {"Co at 400 eV": -79.8, "Co_pv at 400 eV": -17.9, "Co_sv_GW at 900 eV": 22.4}}, {"distance_Å": 1.2, "all_electrons_eV": 17.59, "VASP_eV": {"Co at 400 eV": 4.913, "Co_pv at 400 eV": 14.42, "Co_sv_GW at 900 eV": 20.56}, "error_in_%": {"Co at 400 eV": -72.1, "Co_pv at 400 eV": -18.1, "Co_sv_GW at 900 eV": 16.9}}, {"distance_Å": 1.3, "all_electrons_eV": 8.57, "VASP_eV": {"Co at 400 eV": 3.135, "Co_pv at 400 eV": 8.127, "Co_sv_GW at 900 eV": 9.742}, "error_in_%": {"Co at 400 eV": -63.4, "Co_pv at 400 eV": -5.2, "Co_sv_GW at 900 eV": 13.7}}, {"distance_Å": 1.4, "all_electrons_eV": 3.324, "VASP_eV": {"Co at 400 eV": 1.311, "Co_pv at 400 eV": 4.406, "Co_sv_GW at 900 eV": 3.822}, "error_in_%": {"Co at 400 eV": -60.5, "Co_pv at 400 eV": 32.6, "Co_sv_GW at 900 eV": 15.0}}, {"distance_Å": 1.5, "all_electrons_eV": 0.222, "VASP_eV": {"Co at 400 eV": -0.36, "Co_pv at 400 eV": 1.726, "Co_sv_GW at 900 eV": 0.461}}, {"distance_Å": 1.6, "all_electrons_eV": -1.608, "VASP_eV": {"Co at 400 eV": -1.7, "Co_pv at 400 eV": -0.39, "Co_sv_GW at 900 eV": -1.476}}, {"distance_Å": 1.8, "all_electrons_eV": -3.178, "VASP_eV": {"Co at 400 eV": -3.116, "Co_pv at 400 eV": -2.836, "Co_sv_GW at 900 eV": -3.124}}, {"distance_Å": 2.0, "all_electrons_eV": null, "VASP_eV": {"Co at 400 eV": -3.353, "Co_pv at 400 eV": -3.329, "Co_sv_GW at 900 eV": -3.371}}, {"distance_Å": 2.2, "all_electrons_eV": -3.113, "VASP_eV": {"Co at 400 eV": -3.078, "Co_pv at 400 eV": -3.078, "Co_sv_GW at 900 eV": -3.091}}]}, "notes_on_the_results": {"doubts": ["At 1.1, 1.2, 1.3, 1.4, 1.5, 1.6, 1.8 Å MP2 is over 1.5 eV and over 10% from CCSD(T), so its second order isn't enough there."]}, "run_times": ["a free atom's levels in PySCF, in r²SCAN and then Hartree–Fock, to choose its frozen core (1 atoms): 7 s on 16 vCPUs (AMD EPYC).", "all-electron runs of a free atom in PySCF: a search of its configurations in r²SCAN, and then LDA, PBE0, ωB97M-V, Hartree–Fock, MP2 and CCSD(T) (1 atoms): 148 s on 16 vCPUs (AMD EPYC).", "all-electron runs of the pair at each distance in PySCF: a search of its configurations in r²SCAN, and then LDA, PBE0, ωB97M-V, Hartree–Fock, MP2 and CCSD(T) (2 atoms): 7,748 s on 32 vCPUs (AMD EPYC).", "a search of the pair's configurations, in all-electron Hartree–Fock in PySCF (2 atoms): 1,372 s on 16 vCPUs (AMD EPYC).", "all-electron runs of a free atom in PySCF, from each high-spin filling of its s and d orbitals: r²SCAN, LDA, PBE0, ωB97M-V, Hartree–Fock, MP2 and CCSD(T) (1 atoms): 153 s on 16 vCPUs (Intel Xeon).", "a wider search of the pair's configurations, in all-electron r²SCAN in PySCF (2 atoms): 3,827 s on 32 vCPUs (Intel Xeon).", "all-electron r²SCAN single points without spin in PySCF, of the pair and its atoms (2 atoms): 147 s on 16 vCPUs (AMD EPYC)."]}